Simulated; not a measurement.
{"formula": "Rh4Ir2Pt3", "space_group": "C2/m", "property": "optical response and colour of a metal", "method": {"name": "r²SCAN", "program": "dft", "known_error": "In our tests on 21 metals, its reflectance near 633 nm missed the measured one by 4 percentage points in the median, but by 19 to 28 in copper, TiN and AuAl₂, and in an earlier test by 38 in VN."}, "notes": ["The spectrum is that of independent particles, without local fields or spin–orbit coupling. The free electrons' damping isn't calculated, but taken as 0.1 eV. The transitions between bands are smeared by 0.1 eV, and their lifetimes, which would smooth peaks and dips, are left out.", "A reflectance is a flat surface's at normal incidence, and the colour is that of its mirror reflection in daylight. They and ε are means over polarisations. The film is free-standing and has that mean ε, and the sunlight is AM1.5G. The sphere is far smaller than the wavelength, and a value for a range is a mean over photon energy.", "The lowest plasmon is taken as the first energy at which ε₁ rises through zero with an ε₂ under 2, or under 5 if that zero is sharp."], "values": {"unscreened_plasma_energy_of_free_electrons_eV": 6.95, "least_unscreened_plasma_energy_over_polarisations_eV": 6.46, "polarisation_of_plasmon_and_onset": "in the direction in which the crystal conducts best", "lowest_plasmon_eV": null, "interband_onset_eV": null, "reflectance_percent": {"450 nm": 76, "550 nm": 79, "633 nm": 80, "650 nm": 80}, "permittivity_at_633_nm": {"ε1": -32, "ε2": 31}, "interband_ε2": {"0.5 eV": 201, "0.75 eV": 94, "1 eV": 64, "1.25 eV": 49, "1.5 eV": 41, "2 eV": 30, "3 eV": 15, "5 eV": 4.0}, "plasmonic_quality_−ε1/ε2_at_633_nm": 1.0, "colour_CIELAB": {"L*": 91, "a*": -1, "b*": 3, "C*": 3}, "sunlight_absorbed_by_an_opaque_piece_percent": 18, "daylight_through_a_10_nm_film_percent": 11, "width_of_hyperbolic_range_eV": 0.0, "absorption_of_a_small_sphere_in_water_um2_per_um3": {"400 to 700 nm": 7.2, "700 to 1350 nm": 1.6}, "mean_interband_ε2_from_800_to_2500_nm": 77}, "structure": {"cell": {"a": 11.588, "b": 3.849, "c": 6.106, "beta": 108.57}, "sites": [["Rh", "4i", 0.2217, 0, 0.3298], ["Rh", "4i", 0.4428, 0, 0.6713], ["Ir", "4i", 0.3304, 0, 0.0014], ["Pt", "2a", 0, 0, 0], ["Pt", "4i", 0.1125, 0, 0.6641]], "relaxed_in": "r²SCAN", "starting_structure": "a calculated one from the Alexandria database"}, "ground_state": {"method": "r²SCAN", "program": "dft", "energy_above_hull_meV_per_atom": 44, "magnetic_order": "none"}, "notes_on_the_results": {"notes": ["The free electrons' plasma energy is 6.95 eV (7.4 along b, 6.9 at 52° from c and 6.5 at 33° from a). The plasmon is given for light polarised in the direction in which the crystal conducts best. That polarisation's ε₁ first rises through zero at 8.15 eV, but with an ε₂ of 2.8 that is too damped to count as a plasmon. With such a loss a zero counts only if its width is under a fifth of its energy, and this one's width is 6.08 eV. That polarisation has no plasmon up to 24 eV.", "For light polarised in the direction in which the crystal conducts best, the ε₂ of the transitions between bands is already over 1 at 0.3 eV, the lowest energy that is looked at, so no onset is given.", "The absorption of a small sphere of it in water has no strong, clear peak between 0.5 and 5 eV, but rises to 101 μm² per μm³ by 5 eV. The sphere's plasmon needs ε₁ near −3.5 and a small ε₂."]}, "run_times": {"this_property": ["r²SCAN single point with independent-particle optics (9 atoms, 525 k-points, 167 bands, k·p interpolation between the k-points): 3.0 min on 4 vCPUs (AMD EPYC)."]}}